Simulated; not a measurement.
{"formula": "LaY2Ir7Cu2", "space_group": "R-3m", "property": "electric field gradients and quadrupole couplings", "method": {"name": "r²SCAN", "program": "dft", "known_error": "These runs use's own PAW data, which differ from the ground state's."}, "notes": ["The gradients are for atoms at rest. Vzz is the tensor's principal value of largest size. A coupling is the size of eQVzz/h, for the isotope's tabulated quadrupole moment Q (Stone, IAEA, INDC(NDS)-0833, 2021). A site's number counts its element's sites in the structure's order.", "Spin–orbit coupling is left out, which can move the gradients at and beside Ir. In our tests it moved some heavy elements' by next to nothing, and Bi's in Bi₂Se₃ by over half."], "caution": "Some of these results are doubtful; see the notes after them.", "values": {"sites": {"La": {"Vzz_1e21_V_per_m2": 6.05, "asymmetry": 0.0, "isotope": "139La", "quadrupole_coupling_size_MHz": 30.1, "highest_NQR_line_MHz": 6.45}, "Y": {"Vzz_1e21_V_per_m2": 0.59, "asymmetry": 0.0}, "Ir1": {"Vzz_1e21_V_per_m2": -15.1, "asymmetry": 0.0, "Vzz_axis": "along c", "isotope": "191Ir", "quadrupole_coupling_size_MHz": 297, "highest_NQR_line_MHz": 149}, "Ir2": {"Vzz_1e21_V_per_m2": -23.1, "asymmetry": 0.25, "Vzz_axis": "at 63° to its shortest bond (to Cu)", "isotope": "191Ir", "quadrupole_coupling_size_MHz": 457, "highest_NQR_line_MHz": 231}, "Cu": {"Vzz_1e21_V_per_m2": -5.5, "asymmetry": 0.0, "isotope": "63Cu", "quadrupole_coupling_size_MHz": 29.2, "highest_NQR_line_MHz": 14.6}}}, "structure": {"cell": {"a": 5.33, "c": 25.268}, "sites": [["La", "3a", 0, 0, 0], ["Y", "6c", 0, 0, 0.1409], ["Ir", "3b", 0, 0, 0.5], ["Ir", "18h", 0.1641, 0.8359, 0.2507], ["Cu", "6c", 0, 0, 0.3344]], "relaxed_in": "r²SCAN", "starting_structure": "a guess, made by putting other elements into another crystal's structure, and relaxing or resizing it with learned potentials"}, "ground_state": {"method": "r²SCAN", "program": "dft", "energy_above_hull_meV_per_atom": 0, "magnetic_order": "none"}, "notes_on_the_results": {"notes": ["By Löwdin's projections in the DFT code, Ir1's d orbitals hold 7.93 electrons, and dxy + dx²−y² − (dxz + dyz)/2 − dz² is +0.34, with z along the axis of Vzz; Ir2's d orbitals hold 8.03 electrons, and dxy + dx²−y² − (dxz + dyz)/2 − dz² is +0.27, with z along the axis of Vzz. These counts move charge from anions to cations, so they compare only between sites with like neighbours, and to about 0.03 electron. A positive imbalance makes Vzz more positive, but uneven p orbitals, which aren't counted, often outweigh it.", "The gradient at Ir1 and Ir2 is less sure than the known error says.", "At La, Y and Cu, a coarser mesh of k-points may change the gradient by up to a quarter, or by 0.04 × 10²¹ V/m² where it is small."]}, "run_times": {"this_property": ["r²SCAN single point with electric field gradients (12 atoms, 864 k-points): 3.0 min on 4 vCPUs (Intel Xeon).", "r²SCAN single point with electric field gradients on a coarser k-mesh as a check (12 atoms, 500 k-points): 49 s on 4 vCPUs (Intel Xeon).", "r²SCAN single point (12 atoms, 500 k-points): 48 s on 4 vCPUs (AMD EPYC).", "Together these used 19 vCPU-minutes."]}}